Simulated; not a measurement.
{"formula": "Th7Rh3", "space_group": "P6_3mc", "property": "relaxed structure and ground state", "method": {"name": "AM05", "program": "VASP 6.6.1", "in_general": "The crystal is relaxed with density functional theory in VASP, a plane-wave PAW code, using AM05, a GGA functional, with spin. DFT starts from a learned potential's guess (PET-MAD or PET-OMat) where that lies near the starting structure, and from the starting structure too where the guess goes far. A few collinear magnetic orders are tried wherever a moment survives, and the relaxation keeps the starting symmetry unless such an order lowers it. All this is at 0 K, for perfectly ordered crystals, without zero-point energy, spin–orbit coupling, a Hubbard U or long-range dispersion forces. VASP gives the energies, forces and stresses, and our own optimiser moves the atoms and the cell, with the stress corrected for the finite cutoff."}, "notes": ["Thorium has no stable isotope, so this crystal is radioactive."], "structure": {"cell": {"a": 9.881, "c": 6.197}, "sites": [["Th", "2b", "1/3", "2/3", 0], ["Th", "6c", 0.1279, 0.8721, 0.1858], ["Th", "6c", 0.4577, 0.5423, 0.4732], ["Rh", "6c", 0.186, 0.814, 0.7339]], "relaxed_in": "AM05", "starting_structure": "a measured one from the Crystallography Open Database", "before_relaxation": {"space_group": "P6_3mc", "cell": {"a": 10.028, "c": 6.293}, "sites": [["Th", "2b", "1/3", "2/3", 0], ["Th", "6c", 0.126, 0.874, 0.19], ["Th", "6c", 0.456, 0.544, 0.47], ["Rh", "6c", 0.185, 0.815, 0.75]]}}, "values": {"volume_Å3_per_atom": 26.2, "density_g_per_cm3": 12.25, "formation_energy_eV_per_atom": -0.526, "band_gap_eV": 0.0, "magnetic_order": "none"}, "measured": ["Measured at an unlisted temperature: a = 10.028 Å and c = 6.293 Å (Ferro and Rambaldi, Acta Crystallographica 14, 1094, 1961; COD 2310902). The relaxed volume is 4.4% smaller. In the measured cell, the relaxed fractional coordinates put every atom within 0.08 Å of its measured place."], "notes_on_the_results": {"notes": ["Relaxed Th₇Rh₃: space group P6_3mc, 20 atoms in the primitive cell, 26.20 Å³ per atom, 12.25 g/cm³", "Neighbours: Th1 has 3 Rh at 3.01 Å and 12 Th at 3.58 to 3.90 Å. Th2 has 4 Rh (2 at 2.84, 1 at 2.97 and 1 at 3.54 Å) and 11 Th at 3.55 to 3.79 Å. Th3 has 4 Rh (2 at 2.85 and 2 at 3.51 Å, the nearest two 100° apart) and 11 Th at 3.42 to 3.90 Å. Rh has 9 Th (6 at 2.84 to 3.01 and 3 at 3.51 to 3.54 Å).", "Formation energy: −0.526 eV per atom, from fcc Th (space group Fm-3m) and fcc Rh (space group Fm-3m).", "Magnetism: no moments. No lower state came from starting with parallel spins.", "Band gap (AM05): none, so it is a metal. The density of states at the Fermi level, averaged over about 0.1 eV, is 1.14 per eV per atom."]}, "run_times": {"this_calculation": ["VASP, AM05 single point, 4 runs (20 atoms): from 76 s (12 k-points, spin-polarised, light settings) to 6.0 min (112 k-points) on 32 vCPUs, summing to 15 min.", "The learned potential PET-OMat, finite-difference Hessian to precondition DFT's relaxation (20 atoms): 13 s on 4 vCPUs (AMD EPYC).", "VASP, AM05 relaxation (20 atoms, 45 k-points, 4 steps): 9.6 min on 32 vCPUs (AMD EPYC).", "VASP, AM05 single point with band energies (20 atoms, 112 k-points, bands at 52 k-points): 12 min on 32 vCPUs (AMD EPYC).", "Together these used 19 vCPU-hours."]}}